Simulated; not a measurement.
{"formula": "Hf2Ru3Ir3", "space_group": "Pmmm", "property": "optical response and colour of a metal", "method": {"name": "r²SCAN", "program": "dft", "known_error": "In our tests on 21 metals, its reflectance near 633 nm missed the measured one by 4 percentage points in the median, but by 19 to 28 in copper, TiN and AuAl₂, and in an earlier test by 38 in VN."}, "notes": ["The spectrum is that of independent particles, without local fields or spin–orbit coupling. The free electrons' damping isn't calculated, but taken as 0.1 eV. The transitions between bands are smeared by 0.1 eV, and their lifetimes, which would smooth peaks and dips, are left out.", "A reflectance is a flat surface's at normal incidence, and the colour is that of its mirror reflection in daylight. They and ε are means over polarisations. The film is free-standing and has that mean ε, and the sunlight is AM1.5G. The sphere is far smaller than the wavelength, and a value for a range is a mean over photon energy. The dip is the lowest clear local minimum from 390 to 750 nm, and its place is only rough.", "The lowest plasmon is taken as the first energy at which ε₁ rises through zero with an ε₂ under 2, or under 5 if that zero is sharp. The strongest peak of energy loss can lie far higher. Over 8 eV ε₁ often grazes zero, so the plasmon can be many eV wide, and another zero could have counted. Its energy hasn't been tested against measurement."], "structure": {"cell": {"a": 3.925, "b": 3.926, "c": 7.899}, "sites": [["Hf", "2q", 0, 0, 0.2505], ["Ru", "1b", 0.5, 0, 0], ["Ru", "1e", 0, 0.5, 0], ["Ru", "1g", 0, 0.5, 0.5], ["Ir", "1d", 0.5, 0, 0.5], ["Ir", "2t", 0.5, 0.5, 0.2497]], "relaxed_in": "r²SCAN", "starting_structure": "a calculated one from the Alexandria database"}, "values": {"unscreened_plasma_energy_of_free_electrons_eV": 6.07, "least_unscreened_plasma_energy_over_polarisations_eV": 5.62, "polarisation_of_plasmon_and_onset": "along a", "lowest_plasmon_eV": 13.73, "interband_onset_eV": null, "reflectance_percent": {"450 nm": 48, "550 nm": 61, "633 nm": 66, "650 nm": 67}, "permittivity_at_633_nm": {"ε1": -11, "ε2": 23}, "dip_in_reflectance": {"wavelength_nm": 430, "reflectance_percent": 45}, "interband_ε2": {"0.5 eV": 94, "0.75 eV": 68, "1 eV": 47, "1.25 eV": 38, "1.5 eV": 26, "2 eV": 22, "3 eV": 15, "5 eV": 14}, "plasmonic_quality_−ε1/ε2_at_633_nm": 0.46, "colour_CIELAB": {"L*": 83, "a*": -1, "b*": 11, "C*": 11}, "sunlight_absorbed_by_an_opaque_piece_percent": 31, "daylight_through_a_10_nm_film_percent": 21, "width_of_hyperbolic_range_eV": 0.0, "absorption_of_a_small_sphere_in_water_um2_per_um3": {"400 to 700 nm": 15, "700 to 1350 nm": 3.4}, "mean_interband_ε2_from_800_to_2500_nm": 51}, "ground_state": {"method": "r²SCAN", "program": "dft", "energy_above_hull_meV_per_atom": 103, "magnetic_order": "none"}, "notes_on_the_results": {"notes": ["The free electrons' plasma energy is 6.07 eV (6.3 along a, 6.2 along b and 5.6 along c). The plasmon is given for light polarised along a, where the crystal conducts best. That polarisation's ε₁ first rises through zero at 2.91 eV, but with an ε₂ of 12 that is too damped to count as a plasmon. The lowest zero that is sharp, or has little loss, is the plasmon at 13.73 eV.", "Up to 8 eV, the mean ε₂ of the transitions between bands has a local peak of 24 at 3.9 eV. For light polarised along a, the ε₂ of the transitions between bands is already over 1 at 0.3 eV, the lowest energy that is looked at, so no onset is given. A clear window, in which it stays under 1 just above the plasmon, is looked for only where the plasmon lies under 5 eV.", "Between 0.5 and 5 eV, a small sphere of it in water absorbs with its most prominent peak at 2.72 eV, where its cross-section for each volume is 23 μm² per μm³ and ε is −1.6 + 11i for the polarisation that absorbs most. By 5 eV that cross-section has risen further, to 35. The sphere's plasmon needs ε₁ near −3.5 and a small ε₂.", "From 2.76 eV to 2.91 eV, ε₁ is negative for one polarisation and positive for another, and that is the widest of several such stretches. But to count as hyperbolic it has to be larger in size than ε₂ in both, and no such range is 0.05 eV wide. Within that stretch it comes nearest at 2.80 eV, where ε is −1.9 + 13i along a, −0.01 + 13i along b and 1.8 + 12i along c."]}, "run_times": {"this_property": ["r²SCAN single point with independent-particle optics (8 atoms, 486 k-points, 156 bands, k·p interpolation between the k-points): 3.8 min on 4 vCPUs (Intel Xeon)."]}}